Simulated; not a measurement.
{"formula": "Ca2(SO4)2·H2O", "space_group": "C2", "property": "effective masses", "method": {"name": "r²SCAN without spin–orbit coupling or phonons, as the bare bands' conductivity masses, averaged over each edge's carriers at 300 K", "program": "The DFT code and BoltzTraP2 26.3.1", "known_error": "We have no test on bands as narrow as its holes', whose masses depend strongly on the functional, and whose real carriers often hop as small polarons, while in our tests the electrons' masses of 12 semiconductors were 8% off HSE06's."}, "notes": ["A carrier's mass is the harmonic mean over directions.", "The distance to the next band is the least at one k-point, among the states within 0.1 eV of the edge.", "A density-of-states mass gives the effective density of states at 300 K, and can lie under the conductivity mass where a band isn't parabolic.", "Coordinates of k are in the reciprocal axes of the conventional cell.", "The remaining notes are on the crystal's structure and ground state.", "The gap in r²SCAN is typically 20 to 30% too narrow, by our tests."], "structure": {"cell": {"a": 17.47, "b": 6.92, "c": 12.016, "beta": 133.64}, "sites": [["Ca", "2a", 0, 0, 0], ["Ca", "2b", 0, 0.4935, 0.5], ["Ca", "4c", 0.1644, 0.2912, 0.4004], ["Ca", "4c", 0.1621, 0.8376, 0.8789], ["H", "4c", -0.0288, 0.5743, 0.0275], ["H", "4c", 0.2355, 0.1238, 0.7878], ["H", "4c", 0.1748, 0.9837, 0.6493], ["S", "4c", 0.0796, 0.3297, 0.8545], ["S", "4c", 0.0863, 0.8093, 0.3626], ["S", "4c", 0.2472, 0.4948, 0.7479], ["O", "2a", 0, 0.6581, 0], ["O", "4c", 0.0113, 0.3249, 0.6852], ["O", "4c", 0.0127, 0.8901, 0.2056], ["O", "4c", 0.0089, 0.2838, 0.879], ["O", "4c", 0.0219, 0.7547, 0.3952], ["O", "4c", 0.128, 0.5205, 0.9201], ["O", "4c", 0.1658, 0.9596, 0.4747], ["O", "4c", 0.1653, 0.1855, 0.9304], ["O", "4c", 0.1477, 0.6448, 0.38], ["O", "4c", 0.1916, 1.0094, 0.7432], ["O", "4c", 0.1791, 0.1191, 0.2421], ["O", "4c", 0.1704, 0.6108, 0.7341], ["O", "4c", 0.1835, 0.372, 0.6084], ["O", "4c", 0.1876, 0.873, 0.1123]], "relaxed_in": "r²SCAN", "starting_structure": "a measured one from the Crystallography Open Database"}, "values": {"electron_mass_mₑ": 0.59, "electron_masses_by_direction_mₑ": {"at 9° from c": 0.6, "across that direction": 0.58}, "electron_density_of_states_mass_mₑ": 0.58, "effective_density_of_conduction_states_at_300_K_per_cm3": 1.1e+19, "conduction_bottom_at": "Γ", "distance_to_the_next_conduction_band_eV": 0.95, "hole_mass_mₑ": 28, "hole_masses_by_direction_mₑ": {"at 14° from a": 24, "along b": 29, "at 14° from the normal to the ab plane": 32}, "hole_density_of_states_mass_mₑ": 17, "effective_density_of_valence_states_at_300_K_per_cm3": 1.8e+21, "valence_top_at": "zone-boundary point k = (0.5, 0.5, −0.5)", "distance_to_the_next_valence_band_eV": 0.0}, "ground_state": {"method": "r²SCAN", "program": "dft", "energy_above_hull_meV_per_atom": 9, "magnetic_order": "none"}, "notes_on_the_results": {"notes": ["The valence band comes within 0.02 eV of its top at Γ too."]}, "run_times": {"this_property": ["r²SCAN single point with band energies, 6 runs (45 atoms, 24 k-points): from 11 s (bands at 1 k-point) to 6.0 min (bands at 320 k-points) on 16 vCPUs, summing to 14 min.", "BoltzTraP2, band interpolation and Boltzmann transport (45 atoms, 14 bands, 253 irreducible k-points): 8 s on 4 vCPUs (Intel Xeon).", "Together these used 3.7 vCPU-hours."]}}